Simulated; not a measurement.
{"formula": "Ca2Ru2Si2B", "space_group": "C2/m", "property": "electric field gradients and quadrupole couplings", "method": {"name": "r²SCAN", "program": "dft", "known_error": "In our tests on 74 crystals, 83 quadrupole couplings of various elements lay typically 10% from the measured ones, and within 25% four times in five, though small ones can be far off."}, "notes": ["The gradients are for atoms at rest. Vzz is the tensor's principal value of largest size. A coupling is the size of eQVzz/h, for the isotope's tabulated quadrupole moment Q (Stone, IAEA, INDC(NDS)-0833, 2021)."], "caution": "Some of these results are doubtful; see the notes after them.", "structure": {"cell": {"a": 10.861, "b": 4.197, "c": 7.192, "beta": 130.59}, "sites": [["Ca", "4i", 0.4303, 0, 0.1681], ["Ru", "4i", 0.2115, 0, 0.3237], ["Si", "4i", 0.159, 0, 0.5981], ["B", "2a", 0, 0, 0]], "relaxed_in": "r²SCAN", "starting_structure": "a calculated one from the Alexandria database"}, "values": {"sites": {"Ca": {"Vzz_1e21_V_per_m2": -1.0, "asymmetry": 0.26, "isotope": "43Ca", "quadrupole_coupling_size_MHz": 0.982, "highest_NQR_line_MHz": 0.209}, "Ru": {"Vzz_1e21_V_per_m2": 5.79, "asymmetry": 0.38, "isotope": "101Ru", "quadrupole_coupling_size_MHz": 64.4, "highest_NQR_line_MHz": 18.8}, "Si": {"Vzz_1e21_V_per_m2": 4.13, "asymmetry": 0.88}, "B": {"Vzz_1e21_V_per_m2": -1.84, "asymmetry": 0.33, "Vzz_axis": "towards a neighbouring Ru", "isotope": "11B", "quadrupole_coupling_size_MHz": 1.81, "highest_NQR_line_MHz": 0.922}}}, "ground_state": {"method": "r²SCAN", "program": "dft", "energy_above_hull_meV_per_atom": 31, "magnetic_order": "none"}, "notes_on_the_results": {"notes": ["By Löwdin's projections, B's p orbital along the axis of Vzz holds 0.83 electrons, and the two across it 0.78 each on average. These counts move charge from anions to cations, so they compare only between sites with like neighbours, and to about 0.03 electron. In our tests an imbalance of under 0.2 electron followed the gradient poorly.", "At Ca, Ru and Si, a coarser mesh of k-points may change the gradient by up to a quarter, or by 0.04 × 10²¹ V/m² where it is small.", "Where the asymmetry is near 1, Vzz's sign and axis say little."]}, "run_times": {"this_property": ["r²SCAN single point with electric field gradients, 2 runs (7 atoms): 10 s (1,512 k-points) and 21 s (3,456 k-points) on 16 vCPUs (AMD EPYC).", "r²SCAN single point (7 atoms, 720 k-points): 9 s on 16 vCPUs (AMD EPYC).", "Together these used 11 vCPU-minutes."]}}